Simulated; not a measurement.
{"formula": "CuMnO2", "space_group": "C2/m", "property": "the gap and the moments in a hybrid functional", "method": {"name": "a hybrid functional, starting from the crystal as relaxed in r²SCAN+U (U = 1.7 eV on Mn)", "program": "dft", "settings": {"hybrid": "r2SCAN0"}, "run_in": "r²SCAN0", "as_run": ["The DFT code calculated the crystal as relaxed in r²SCAN+U, with no atom moved and in its magnetic order, in r²SCAN0, which has 25% exact exchange at every range, with the rest of exchange and correlation from r²SCAN."], "in_general": "Bands and any moments are made self-consistent in the hybrid from the ground state's magnetic order, with atoms held and without spin–orbit coupling. The less a crystal screens, the more exact exchange it needs. In our tests against 125 nonmagnetic solids' measured gaps, HSE06 was mostly nearer where PBE0 gave under 5 eV, which averaged 0.5 too wide. PBE0 was nearer above. Beyond 6.5 eV both fell short. The DFT code gives the levels and the moments, and our own scripts find the band edges among them."}, "notes": ["The DFT code calculated the crystal as relaxed in r²SCAN+U, with no atom moved and in its magnetic order, in r²SCAN0, which has 25% exact exchange at every range, with the rest of exchange and correlation from r²SCAN."], "values": {"band_gap_by_r²SCAN0_in_eV": 2.72}, "structure": {"cell": {"a": 5.617, "b": 2.895, "c": 5.87, "beta": 103.99}, "sites": [["Cu", "2a", 0, 0, 0], ["Mn", "2d", 0, 0.5, 0.5], ["O", "4i", 0.0937, 0, 0.3197]], "relaxed_in": "r²SCAN+U (U = 1.7 eV on Mn)", "starting_structure": "a calculated one from the Materials Project"}, "notes_on_the_results": {"notes": ["Band gap (r²SCAN0): 2.72 eV, indirect. The least direct gap is 3.16 eV. That is in the zone of the magnetic cell, which is twice as large as the crystal's primitive cell and folds its bands. r²SCAN+U's own gap is 0.75 eV, and its least direct gap is 1.12 eV.", "Moments in r²SCAN0: Mn 3.41 (3.39 before) μB, with a net moment of 0.00 μB per formula unit."]}, "run_times": {"this_calculation": ["r²SCAN0 single point (8 atoms, 72 k-points, spin-polarised): 11 s on 16 vCPUs (AMD EPYC).", "r²SCAN0 single point with band energies (8 atoms, 72 k-points, bands at 8 k-points, spin-polarised): 17 s on 16 vCPUs (AMD EPYC).", "Together these used 7.5 vCPU-minutes."]}}